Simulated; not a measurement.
{"property": "energy of a planar fault", "host": "Ge", "host_structure": "diamond-cubic", "fault": "inclusion of four hexagonally stacked layers on (1 1 1)", "series": ["The inclusion of four hexagonally stacked layers on (1 1 1) in diamond-cubic crystals", "Planar faults in diamond-cubic Ge"], "definition": "The energy is the excess over the perfect crystal, for each unit of the fault's area. The energy is the whole inclusion's, with both its faces.", "method": "r²SCAN, with plane waves and PAW, in a periodic cell of 32 atoms with no vacuum, and one fault in its 53 Å. The stacking defines the structure, so none was searched for. The atoms and the cell relaxed along the normal, keeping the threefold symmetry. The plane waves faded out smoothly about a cutoff of 360 eV, with Gaussian smearing of 0.01 eV, and energies are taken to zero width. It was relaxed on 7×7×1 k-points, and its energy is on 12×12×1. The DFT code's search for lower electronic states ran on each final structure, and included magnetic ones. HSE06, PBEsol and LDA repeated it as single points on r²SCAN's structures, at 300, 300 and 300 eV. The structures were scaled by 1.000 for PBEsol and 0.991 for LDA, which brings the pure host to that functional's own volume. HSE06 took the coarser mesh, and its energies add r²SCAN's change from that to the finer one. TASK gave band edges alone. There is no spin–orbit coupling, and no vibration or temperature. Neighbours are listed out to 3.00 Å, or to 1.22 times the nearest one's distance if that is more.", "known_errors": "Against measured intrinsic, I2 and single Shockley faults in 20 semiconductors, the median error was 10% (6 mJ/m²) in r²SCAN, 11% in HSE06, 18% in PBEsol and 29% in LDA. r²SCAN missed by a factor of 1.7 to 4.6 in ZnO, where it was low, and in GaN, InN, BeO, ZnS and ZnSe, where it was high. Other stackings' energies weren't checked. Cells half as long again moved 14 faults' energies by 1.2 mJ/m² (0.5%) on average, and at most by 9 (2.5%).", "fault_energy_mJ_per_m2": {"r2SCAN": 161, "HSE06": 144, "PBEsol": 146, "LDA": 151}, "agreement": "The methods agree on the sign. They span 17, or 11% of their mean size.", "band_edges": {"about": "These are one-electron levels of the repeated cell, with no exciton. Each shift is from the perfect crystal's edge, aligned by the atoms' potentials midway between faults, and a narrowing over the gap means that the bands overlap. r²SCAN looked for the edges at the crystal's valleys and along lines of the plane's zone, and the other functionals took its best k-points, which are in the cell's first two reciprocal vectors. A share is a level's within 7 Å of a fault's middle, where 25% of the atoms lie. A level that the fault binds weakly or repels depends on the faults' spacing. A shift away from the gap comes from the repetition, and a lone fault has none. Against 12 measured falls of an exciton's energy at stacking faults, HSE06's narrowing had a median error of 23% (0.03 eV). It was within 15% for six of seven faults in 4H-SiC and 78% too large for the (4,1) fault, and 31 to 52% too small in GaN, ZnO and GaAs. Other boundaries' levels weren't checked. Cells half as long again moved five narrowings by 0.02 eV (14%) on average, and more than doubled 3C-SiC's, which is polar.", "HSE06": {"perfect_gap_eV": 0.752, "narrowing_eV": 0.258, "last_filled_level": {"shift_eV": 0.088, "share_near_a_fault": 0.68, "k_in_the_plane": [0.0, 0.0]}, "first_empty_level": {"shift_eV": -0.17, "share_near_a_fault": 0.85, "k_in_the_plane": [0.0, 0.0]}}, "r2SCAN": {"perfect_gap_eV": 0.355, "narrowing_eV": 0.166, "last_filled_level": {"shift_eV": 0.091, "share_near_a_fault": 0.66, "k_in_the_plane": [0.0, 0.0]}, "first_empty_level": {"shift_eV": -0.075, "share_near_a_fault": 0.84, "k_in_the_plane": [0.0, 0.0]}}, "TASK": {"perfect_gap_eV": 0.812, "narrowing_eV": 0.229, "last_filled_level": {"shift_eV": 0.084, "share_near_a_fault": 0.63, "k_in_the_plane": [0.0, 0.0]}, "first_empty_level": {"shift_eV": -0.145, "share_near_a_fault": 0.85, "k_in_the_plane": [0.0, 0.0]}}, "agreement_on_the_narrowing": "The methods agree on the sign. They span 0.092, or 42% of their mean size."}, "at_the_fault_r2SCAN": {"energy_for_each_cell_of_the_plane_meV": 140.3, "area_of_that_cell_ang2": 13.95, "on_the_coarser_mesh_mJ_per_m2": 159, "expansion_along_the_normal_ang": 0.07, "before_relaxing_mJ_per_m2": 166, "layers_by_cubic_or_hexagonal_stacking": "cccccchhhhcccccc", "nearest_inequivalent_atoms": [{"element": "Ge", "height_ang": -3.71, "stacking": "hexagonal", "neighbours_ang": "3 Ge at 2.460, 1 Ge at 2.476", "bader_charge_e": 0.0}, {"element": "Ge", "height_ang": -2.89, "stacking": "hexagonal", "neighbours_ang": "3 Ge at 2.460, 1 Ge at 2.472", "bader_charge_e": 0.0}, {"element": "Ge", "height_ang": -0.41, "stacking": "hexagonal", "neighbours_ang": "3 Ge at 2.460, 1 Ge at 2.472", "bader_charge_e": 0.0}]}, "perfect_crystal_r2SCAN": {"space_group": "Fd-3m (227)", "unstrained_cell_to_which_the_indices_refer": {"a_ang": 5.677, "b_ang": 5.677, "c_ang": 5.677, "alpha": 90.0, "beta": 90.0, "gamma": 90.0}, "bulk_modulus_at_fixed_shape_and_sites_GPa": 72, "unstrained_gap_eV": 0.36, "atoms": [{"element": "Ge", "neighbours_ang": "4 Ge at 2.458", "bader_charge_e": 0.0}]}, "structure_r2SCAN": {"space_group": "P-3m1 (164)", "cell_ang": [[4.014, 0.0, 0.0], [2.007, 3.476, 0.0], [0.0, 0.0, 52.509]], "atoms_ang": ["Ge 0.000 0.000 -0.036", "Ge 0.000 0.000 2.423", "Ge 4.014 2.317 3.240", "Ge 4.014 2.317 5.699", "Ge 2.007 1.159 6.517", "Ge 2.007 1.159 8.976", "Ge 0.000 0.000 9.793", "Ge 0.000 0.000 12.252", "Ge 4.014 2.317 13.070", "Ge 4.014 2.317 15.528", "Ge 2.007 1.159 16.345", "Ge 2.007 1.159 18.802", "Ge 0.000 0.000 19.623", "Ge 0.000 0.000 22.099", "Ge 2.007 1.159 22.925", "Ge 2.007 1.159 25.397", "Ge 0.000 0.000 26.223", "Ge 0.000 0.000 28.695", "Ge 2.007 1.159 29.521", "Ge 2.007 1.159 31.996", "Ge 0.000 0.000 32.818", "Ge 0.000 0.000 35.274", "Ge 4.014 2.317 36.091", "Ge 4.014 2.317 38.550", "Ge 2.007 1.159 39.367", "Ge 2.007 1.159 41.826", "Ge 0.000 0.000 42.644", "Ge 0.000 0.000 45.103", "Ge 4.014 2.317 45.920", "Ge 4.014 2.317 48.379", "Ge 2.007 1.159 49.197", "Ge 2.007 1.159 51.655"]}, "run_times": ["r²SCAN relaxation of the perfect crystal, in the DFT code (2 atoms): 8 s on 8 vCPUs (AMD EPYC).", "r²SCAN relaxation of a fault, with single points of it and of the perfect crystal, in the DFT code (32 atoms): 149 s on 16 vCPUs (AMD EPYC).", "HSE06 single points on r²SCAN's structures, in the DFT code (32 atoms): 25 s on one H100.", "PBEsol search for the perfect crystal's volume, in the DFT code (2 atoms): 3 s on 8 vCPUs (AMD EPYC).", "PBEsol single points on r²SCAN's structures, in the DFT code (32 atoms): 85 s on 16 vCPUs (AMD EPYC).", "LDA search for the perfect crystal's volume, in the DFT code (2 atoms): 4 s on 8 vCPUs (AMD EPYC).", "LDA single points on r²SCAN's structures, in the DFT code (32 atoms): 102 s on 16 vCPUs (AMD EPYC).", "TASK single points on r²SCAN's structures, in the DFT code (32 atoms): 215 s on 16 vCPUs (AMD EPYC)."]}